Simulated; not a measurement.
{"formula": "C10H11Br2CuNO5S", "space_group": "P-1", "property": "Bader charges", "method": {"name": "r²SCAN+rVV10, with Bader's analysis of the density", "program": "our DFT code", "known_error": "In our tests on over 100 crystals, our DFT code's and VASP's mean charges of an element differed by 0.01 e in the median, and by about 0.3 e at most, in perchlorates, where our DFT code's match a calculation with all the electrons."}, "notes": ["Sites are numbered by element in the order of the structure's list, and are given only where an element's atoms differ by 0.05 e or more.", "A Bader charge is not an oxidation state: in a salt it's usually smaller, and in an alloy it also counts how the atoms share the space.", "Our own script averages the atoms' charges, and gives any maximum of the density on a bond between two like atoms of a non-metal or metalloid to those atoms.", "The remaining notes are on the crystal's structure and ground state.", "r²SCAN binds monovalent Cu in oxides too weakly against divalent Cu and the metal, by about 0.1 eV for each Cu atom in our test against measurement. So it makes Cu₂O unstable against CuO and Cu, though the real one is stable.", "Without a U, the gap in r²SCAN+rVV10 of a compound with moments on an open d shell can be several times too narrow.", "r²SCAN+rVV10 can choose the wrong magnetic order, or give one to a crystal that really has none."], "caution": "The crystal's structure or ground state is in some doubt; see the notes after the results.", "values": {"mean_charges_e": {"N": -1.26, "H": 0.13, "Cu": 1.22, "C": 0.2, "O": -1.31, "S": 3.32, "Br": -0.09}, "charges_of_unlike_sites_e": {"H1": 0.1, "H2": 0.06, "H3": 0.04, "H4": 0.06, "H5": 0.11, "H6": 0.08, "H7": 0.11, "H8": 0.65, "H9": 0.08, "H10": 0.07, "H11": 0.07, "C1": -0.15, "C2": 0.34, "C3": 0.43, "C4": -0.09, "C5": 0.05, "C6": 0.69, "C7": 0.83, "C8": 0.02, "C9": 0.01, "C10": -0.1, "O1": -1.18, "O2": -1.19, "O3": -1.41, "O4": -1.38, "O5": -1.39}, "mean_basin_volumes_Å3": {"N": 12.9, "H": 5.7, "Cu": 10.9, "C": 9.1, "O": 15.2, "S": 5.1, "Br": 35.2}}, "structure": {"cell": {"a": 5.164, "b": 9.126, "c": 14.7, "alpha": 88.83, "beta": 90.17, "gamma": 72.66}, "sites": [["N", "2i", 0.1331, 0.0752, 0.2836], ["H", "2i", 0.0321, 0.3269, 0.456], ["H", "2i", -0.0542, 0.4311, 0.615], ["H", "2i", 0.1533, 0.4113, 0.7136], ["H", "2i", 0.1352, 0.7021, 0.7097], ["H", "2i", 0.1777, 0.1244, 0.4557], ["H", "2i", 0.2115, 0.2842, 0.3082], ["H", "2i", 0.232, 0.4596, 0.9596], ["H", "2i", 0.4085, 0.1834, 0.6026], ["H", "2i", 0.3185, -0.0126, 0.9049], ["H", "2i", 0.2938, 0.4282, 0.6041], ["H", "2i", 0.4124, 0.1386, 0.207], ["Cu", "2i", 0.035, 0.0755, 0.6733], ["C", "2i", 0.0225, 0.2214, 0.425], ["C", "2i", 0.0551, 0.2287, 0.3224], ["C", "2i", 0.1518, 0.3829, 0.6419], ["C", "2i", 0.2561, 0.2221, 0.9391], ["C", "2i", 0.3235, 0.3572, 0.9216], ["C", "2i", 0.3233, 0.0469, 0.2239], ["C", "2i", 0.3563, 0.7729, 0.1959], ["C", "2i", 0.372, 0.0919, 0.891], ["C", "2i", 0.4351, 0.9074, 0.1764], ["C", "2i", 0.4887, 0.6423, 0.1443], ["O", "2i", 0.1801, 0.7645, 0.2559], ["O", "2i", 0.2325, 0.2193, 0.6332], ["O", "2i", 0.2883, 0.8482, 0.4519], ["O", "2i", 0.3262, 0.9242, 0.6084], ["O", "2i", 0.5028, 0.6555, 0.5691], ["S", "2i", 0.298, 0.7992, 0.5483], ["Br", "2i", 0.002, 0.7771, 0.9688], ["Br", "2i", 0.3872, 0.4613, 0.166]], "relaxed_in": "r²SCAN+rVV10", "starting_structure": "a measured one from the Crystallography Open Database"}, "ground_state": {"method": "r²SCAN+rVV10", "program": "our DFT code", "energy_above_hull_meV_per_atom": 284, "magnetic_order": "ferromagnetic", "kind_of_order_is_decided_in_this_method": false}, "notes_on_the_results": {"notes": ["The remaining notes are on the crystal's structure and ground state.", "Its volume ends 6% smaller than in the measured structure from which it began. The calculation leaves out thermal and zero-point expansion.", "The magnetic order is undecided, since the lowest states are too close to rank with confidence."]}, "run_times": {"this_property": ["Our DFT code, r²SCAN+rVV10 single point with Bader charges (62 atoms, 64 k-points, spin-polarised): 2.0 min on 16 vCPUs (AMD EPYC)."]}}